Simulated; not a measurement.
{"material": "amorphous SiO₂/largely crystalline HfO₂ with an oxide layer of 75% Nb and 25% La", "family": "dipole layers between amorphous silica and largely crystalline hafnia", "design": {"dopant": "Nb", "codopant": "La", "share": 25}, "added_cations_1e14_per_cm2": {"La": 1.81, "Nb": 5.44}, "method": "Learned potentials made this structure. NEP89 quenched the two films, and PET-MAD relaxed them, and then, with every mass set to 25 u, melted the middle of the stack at 5000 K, held it at 3200 K for 4.5 ps, cooled it to 1400 K in 9 ps and then to 100 K, and relaxed it. r²SCAN at 500 eV (PAW, Γ point, dipole correction) then relaxed it for up to 12 steps, towards 0.12 eV/Å. Atoms tagged 0 stayed where the potentials put them, and those tagged 2 moved as one body. The undoped stacks' and crystalline oxides' values were calculated beforehand in the DFT code, with the same PAW files. A threshold shift is the vacuum step of a blank, which is the same stack with a layer of HfO₂, less this stack's.", "check_against_measurements": "This method missed its check: for six elements, differences between mean shifts were 0.32 V off, where 0.25 was allowed and predicting no change gives 0.44. That supports a large change's direction, and not its size. The other quantities are unchecked. No measured shift was compared for Nb.", "limits": "There is no silicon channel, gate metal or fixed charge, and the layer was put at the interface by hand. The potentials have no explicit long-range electrostatics. PET-MAD's energies favour large dipoles more than r²SCAN's do, so it probably exaggerates differences between layers. The slab's free faces can set its gap. The melt's height is fixed by an assumed volume for each oxide, which the added thickness mostly repeats.", "note": "This is one small glass. Its step scatters from glass to glass by 0.6 to 1.2 V, depending on the layer, so only the mean of many is a prediction. A state's shares are as the DFT code divides it among the atoms, and another division would give other shares.", "zero_of_the_shifts": "The blank only adds HfO₂ to HfO₂, which should shift nothing, yet its vacuum step lies 0.26 ± 0.05 V from that of the stack with no layer, for an unknown cause. So the zero of these shifts is unsure by about that much, and those from the blank were mostly more negative than the measured ones. This layer's mean shift is negative from the blank and positive from the stack with no layer, so the calculation doesn't show which way it moves a threshold.", "threshold_shift_of_all_cells_V": {"mean": -0.256, "standard_error": 0.071, "cells": 127, "mean_from_the_stack_with_no_layer": 0.009}, "r2SCAN": {"vacuum_step_hafnia_less_silica_eV": -1.262, "slab_gap_eV": 3.571, "highest_filled_state_shares": {"Si": 0.0, "O": 0.95, "Hf": 0.04, "La": 0.0, "Nb": 0.0}, "lowest_empty_state_shares": {"Si": 0.02, "O": 0.3, "Hf": 0.0, "La": 0.01, "Nb": 0.67}, "threshold_shift_V": -0.712, "largest_force_left_eV_per_angstrom": 0.048, "dopants": {"La": {"effective_coordination_number": 4.97, "oxygen_bond_angstrom": 2.398, "share_of_its_oxygens_on_Si": 0.58, "share_of_its_oxygens_on_Hf": 0.17}, "Nb": {"effective_coordination_number": 4.54, "oxygen_bond_angstrom": 1.902, "share_of_its_oxygens_on_Si": 0.48, "share_of_its_oxygens_on_Hf": 0.33}}, "Si_O_Si_bridges": 39, "oxygens_on_one_Si": 18, "O_O_bonds": 0}, "structure_from_the_learned_potentials": {"cell_angstrom": [10.5, 10.5, 30.0], "elements": "Si Si O O O Si O Si Si O O Si O O Si O O O O O O Si O O Si Si Si Si O O O Si O O O O Si O Si O O O O O Si O O O Si O O Si O Si O O Si O O O Si O Si O O O O O Si O Si O O O O Hf O Hf O Hf O O Hf O Hf Hf O O Hf O O O Hf O Hf O Hf O O O Hf O Hf O Hf Hf O Hf O O O O O O O O O O O O Hf O O O O Hf Hf O O Hf O O O Hf Hf Hf O Hf O O Hf O O O La O O Nb O La Nb Nb O O O O O Nb O Nb O O Nb O O O O O O O", "tags": "01101100010001111011011010111101100111011111110010010011101000001100010021211111222212222112121221111122111221211121212122121212122221222111221111111111111111111111111111", "positions_angstrom": [[5.265, 9.789, 6.374], [7.445, 5.841, 9.365], [1.747, 7.245, 13.31], [4.364, 3.748, 6.778], [8.461, 5.307, 10.491], [2.506, 5.617, 17.61], [2.082, 4.79, 7.429], [4.171, 7.804, 8.387], [0.012, 1.104, 7.101], [4.568, 6.223, 11.938], [4.382, 6.175, 8.106], [0.307, 8.926, 6.109], [2.952, 1.602, 7.584], [4.654, 8.593, 14.532], [9.156, 9.127, 11.306], [8.58, 1.832, 12.689], [1.184, 1.961, 15.73], [5.263, 8.869, 7.751], [9.446, 2.753, 10.481], [9.248, 0.153, 10.766], [6.665, 4.502, 8.899], [5.149, 7.358, 10.939], [1.789, 2.936, 9.309], [0.81, 10.486, 6.212], [9.647, 1.521, 11.498], [8.231, 9.89, 6.346], [1.194, 8.815, 13.118], [8.112, 5.619, 14.048], [3.456, 3.286, 15.138], [1.431, 6.598, 18.363], [0.596, 0.721, 8.599], [7.338, 2.897, 12.684], [9.344, 2.612, 17.358], [3.448, 6.298, 5.738], [4.139, 8.991, 5.448], [7.052, 6.815, 13.879], [2.208, 0.799, 11.836], [6.631, 2.915, 11.173], [2.056, 1.378, 8.917], [0.692, 1.398, 11.99], [9.09, 8.211, 9.967], [2.316, 9.82, 12.502], [6.38, 6.847, 10.036], [4.774, 4.004, 13.098], [9.728, 4.332, 10.369], [3.177, 1.821, 12.649], [1.498, 8.148, 5.318], [10.365, 4.466, 8.905], [1.944, 3.412, 15.645], [6.758, 9.815, 5.687], [2.825, 8.132, 7.529], [5.819, 3.442, 9.836], [8.307, 6.558, 8.198], [2.994, 7.885, 5.921], [3.985, 7.921, 9.96], [2.642, 0.678, 10.255], [4.024, 4.679, 11.855], [8.932, 0.849, 6.738], [0.036, 8.628, 11.992], [9.318, 9.075, 5.42], [3.603, 5.219, 6.999], [0.397, 2.699, 6.99], [4.455, 2.186, 7.385], [5.073, 0.924, 6.548], [4.436, 4.103, 10.413], [0.085, 4.828, 11.642], [5.297, 2.321, 8.784], [10.45, 8.149, 7.527], [1.056, 3.74, 8.099], [7.906, 4.365, 13.046], [9.045, 8.014, 8.357], [8.076, 9.159, 7.779], [2.149, 5.678, 24.622], [4.233, 0.838, 15.425], [9.144, 5.678, 24.619], [8.972, 8.541, 18.696], [7.081, 7.253, 18.848], [3.918, 6.098, 20.575], [8.862, 7.368, 17.104], [7.425, 0.719, 20.561], [9.138, 2.868, 24.678], [2.143, 0.427, 24.628], [0.395, 1.719, 24.256], [0.399, 0.466, 22.673], [9.046, 3.34, 19.329], [9.151, 9.557, 23.159], [9.149, 0.429, 24.63], [0.395, 3.192, 22.87], [3.896, 6.968, 24.254], [5.697, 9.873, 21.026], [9.318, 7.073, 20.169], [5.646, 8.118, 24.682], [7.446, 6.094, 20.577], [5.642, 0.427, 24.615], [2.302, 8.566, 19.129], [7.404, 0.46, 22.672], [2.147, 4.305, 23.151], [2.105, 7.131, 20.743], [2.213, 4.549, 21.015], [2.088, 1.827, 20.825], [5.668, 3.343, 19.166], [5.502, 9.327, 17.315], [9.142, 4.303, 23.153], [7.382, 5.714, 22.672], [0.484, 5.891, 20.503], [3.92, 0.832, 20.616], [9.09, 4.634, 21.063], [5.639, 4.307, 23.155], [2.149, 2.87, 24.679], [7.44, 9.818, 19.086], [2.146, 8.12, 24.68], [5.966, 6.892, 16.408], [2.124, 9.773, 20.989], [5.654, 1.87, 20.806], [7.401, 8.438, 22.87], [7.309, 2.211, 19.044], [5.642, 5.676, 24.633], [9.143, 9.843, 21.056], [3.884, 0.458, 22.667], [0.356, 4.263, 19.247], [5.647, 9.549, 23.151], [5.639, 2.868, 24.679], [4.024, 7.415, 19.006], [3.897, 8.434, 22.862], [1.111, 4.384, 14.627], [3.891, 1.718, 24.248], [2.139, 3.225, 19.404], [3.893, 3.182, 22.854], [5.607, 4.641, 20.75], [7.396, 6.967, 24.256], [0.399, 8.438, 22.86], [0.401, 5.715, 22.667], [7.389, 3.188, 22.86], [0.397, 0.362, 20.57], [0.399, 6.971, 24.25], [2.148, 9.556, 23.153], [3.901, 5.711, 22.671], [5.612, 8.689, 19.347], [0.904, 1.453, 18.666], [3.926, 2.316, 18.992], [7.392, 1.721, 24.25], [9.151, 8.118, 24.682], [3.428, 4.928, 18.851], [7.704, 4.828, 18.995], [9.037, 8.518, 15.059], [8.0, 5.134, 15.621], [8.037, 9.114, 12.481], [7.147, 5.836, 17.196], [9.319, 1.794, 20.551], [4.714, 6.134, 14.639], [10.478, 1.248, 17.044], [4.179, 9.569, 16.146], [5.679, 7.178, 20.909], [7.166, 9.779, 14.936], [9.65, 6.2, 13.84], [3.168, 6.161, 16.285], [2.487, 4.835, 12.277], [4.553, 2.084, 13.966], [0.581, 9.32, 14.488], [0.914, 5.53, 13.146], [0.36, 9.286, 19.131], [1.88, 4.068, 17.162], [6.221, 9.425, 13.407], [9.548, 10.161, 16.985], [3.879, 9.948, 19.21], [5.874, 4.415, 17.414], [5.538, 8.552, 11.856], [5.349, 0.462, 13.012], [6.424, 2.456, 13.964], [2.631, 9.141, 17.052]]}, "structure_after_r2SCAN": {"cell_angstrom": [10.5, 10.5, 30.0], "elements": "Si Si O O O Si O Si Si O O Si O O Si O O O O O O Si O O Si Si Si Si O O O Si O O O O Si O Si O O O O O Si O O O Si O O Si O Si O O Si O O O Si O Si O O O O O Si O Si O O O O Hf O Hf O Hf O O Hf O Hf Hf O O Hf O O O Hf O Hf O Hf O O O Hf O Hf O Hf Hf O Hf O O O O O O O O O O O O Hf O O O O Hf Hf O O Hf O O O Hf Hf Hf O Hf O O Hf O O O La O O Nb O La Nb Nb O O O O O Nb O Nb O O Nb O O O O O O O", "tags": "01101100010001111011011010111101100111011111110010010011101000001100010021211111222212222112121221111122111221211121212122121212122221222111221111111111111111111111111111", "positions_angstrom": [[5.265, 9.789, 6.374], [7.469, 5.824, 9.366], [1.921, 7.257, 13.217], [4.364, 3.748, 6.778], [8.489, 5.291, 10.492], [2.827, 5.675, 17.62], [2.082, 4.79, 7.429], [4.171, 7.804, 8.387], [0.012, 1.104, 7.101], [4.668, 6.265, 11.958], [4.382, 6.175, 8.106], [0.307, 8.926, 6.109], [2.952, 1.602, 7.584], [4.894, 8.583, 14.531], [9.312, 9.13, 11.281], [8.704, 1.848, 12.703], [1.446, 2.042, 15.694], [5.263, 8.869, 7.751], [9.548, 2.762, 10.513], [9.356, 0.167, 10.77], [6.665, 4.502, 8.899], [5.217, 7.399, 10.933], [1.794, 2.937, 9.303], [0.81, 10.486, 6.212], [9.77, 1.525, 11.514], [8.231, 9.89, 6.346], [1.358, 8.817, 13.026], [8.313, 5.66, 13.988], [3.695, 3.352, 15.134], [1.776, 6.655, 18.407], [0.596, 0.721, 8.599], [7.472, 2.923, 12.664], [9.718, 2.692, 17.374], [3.448, 6.298, 5.738], [4.139, 8.991, 5.448], [7.217, 6.822, 13.829], [2.338, 0.813, 11.83], [6.724, 2.908, 11.165], [2.056, 1.378, 8.917], [0.812, 1.388, 12.016], [9.132, 8.215, 9.959], [2.497, 9.827, 12.461], [6.41, 6.846, 10.009], [4.93, 4.029, 13.072], [9.783, 4.347, 10.39], [3.332, 1.815, 12.64], [1.498, 8.148, 5.318], [10.365, 4.466, 8.905], [2.183, 3.505, 15.636], [6.758, 9.815, 5.687], [2.825, 8.132, 7.529], [5.869, 3.421, 9.838], [8.307, 6.558, 8.198], [2.994, 7.885, 5.921], [4.021, 7.928, 9.967], [2.703, 0.702, 10.235], [4.147, 4.712, 11.86], [8.932, 0.849, 6.738], [0.244, 8.645, 11.857], [9.318, 9.075, 5.42], [3.603, 5.219, 6.999], [0.397, 2.699, 6.99], [4.455, 2.186, 7.385], [5.073, 0.924, 6.548], [4.512, 4.112, 10.423], [0.184, 4.866, 11.618], [5.297, 2.321, 8.784], [10.45, 8.149, 7.527], [1.056, 3.74, 8.099], [8.068, 4.386, 13.018], [9.045, 8.014, 8.357], [8.076, 9.159, 7.779], [2.56, 5.752, 24.622], [4.462, 0.884, 15.427], [9.555, 5.752, 24.618], [9.37, 8.6, 18.704], [7.459, 7.307, 18.848], [4.31, 6.156, 20.57], [9.237, 7.399, 17.129], [7.822, 0.78, 20.562], [9.548, 2.942, 24.678], [2.554, 0.501, 24.628], [0.806, 1.793, 24.256], [0.81, 0.54, 22.672], [9.439, 3.407, 19.339], [9.562, 9.631, 23.158], [9.56, 0.503, 24.63], [0.805, 3.266, 22.87], [4.307, 7.041, 24.254], [6.098, 9.942, 21.024], [9.713, 7.132, 20.171], [6.057, 8.191, 24.681], [7.834, 6.153, 20.572], [6.053, 0.501, 24.614], [2.693, 8.63, 19.146], [7.815, 0.534, 22.672], [2.558, 4.379, 23.151], [2.507, 7.196, 20.76], [2.628, 4.611, 21.018], [2.471, 1.888, 20.829], [6.062, 3.395, 19.162], [5.839, 9.386, 17.308], [9.552, 4.377, 23.152], [7.793, 5.788, 22.672], [0.887, 5.958, 20.501], [4.315, 0.901, 20.619], [9.475, 4.695, 21.065], [6.05, 4.381, 23.155], [2.56, 2.944, 24.679], [7.833, 9.874, 19.091], [2.557, 8.194, 24.68], [6.324, 6.952, 16.42], [2.526, 9.843, 20.99], [6.053, 1.935, 20.812], [7.812, 8.512, 22.869], [7.707, 2.275, 19.064], [6.052, 5.749, 24.633], [9.544, 9.901, 21.054], [4.295, 0.532, 22.667], [0.75, 4.315, 19.276], [6.058, 9.623, 23.151], [6.05, 2.942, 24.679], [4.41, 7.475, 19.015], [4.308, 8.508, 22.861], [1.333, 4.495, 14.647], [4.302, 1.792, 24.248], [2.521, 3.273, 19.405], [4.304, 3.256, 22.854], [6.013, 4.707, 20.731], [7.806, 7.041, 24.256], [0.81, 8.512, 22.859], [0.812, 5.789, 22.667], [7.8, 3.262, 22.86], [0.792, 0.425, 20.568], [0.81, 7.045, 24.25], [2.559, 9.63, 23.153], [4.311, 5.785, 22.67], [5.999, 8.754, 19.341], [1.288, 1.51, 18.648], [4.314, 2.379, 19.012], [7.803, 1.795, 24.25], [9.562, 8.192, 24.682], [3.772, 4.993, 18.834], [8.111, 4.896, 18.979], [9.234, 8.565, 15.101], [8.282, 5.206, 15.571], [8.248, 9.09, 12.502], [7.512, 5.904, 17.198], [9.72, 1.85, 20.55], [5.006, 6.106, 14.664], [10.815, 1.305, 17.05], [4.512, 9.602, 16.139], [6.073, 7.245, 20.914], [7.317, 9.784, 14.926], [9.827, 6.273, 13.76], [3.478, 6.256, 16.305], [2.6, 4.803, 12.23], [4.721, 2.093, 13.946], [0.728, 9.327, 14.386], [1.08, 5.561, 13.104], [0.754, 9.35, 19.135], [2.181, 4.15, 17.156], [6.427, 9.434, 13.364], [9.866, 10.215, 16.999], [4.268, 10.012, 19.219], [6.24, 4.474, 17.428], [5.695, 8.601, 11.8], [5.567, 0.489, 12.997], [6.575, 2.512, 13.969], [2.986, 9.178, 17.064]]}, "run_times": ["melt and quench of 2 cells with the learned potential PET-MAD, 64 runs (170 atoms): 2,543 to 5,488 s each on 4 vCPUs (AMD EPYC, Intel Xeon).", "r²SCAN relaxation, 128 runs (170 atoms): 110 to 845 s each on 16 vCPUs (AMD EPYC, Intel Xeon).", "HSE06 single point, 4 runs (170 atoms): 463 to 545 s each on 16 vCPUs (AMD EPYC)."]}